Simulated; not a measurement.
{"formula": "Sr2CoPtO6", "space_group": "P-1", "property": "magnetic moments under pressure", "method": {"name": "r²SCAN+U (U = 2.3 eV on Co), from cells of slightly less and more volume with the shape and atoms relaxed, at 0 K", "program": "dft", "known_error": "In our tests of r²SCAN on three strongly magnetic metals, the net moment's fall with pressure was within 12% of the measured one in two of them, but three times too small in YFe₂, and in 29 crystals whose d ln m/d ln V was 1 or more, another meta-GGA found no magnetic order in half, and typically differed by a factor of two in the rest."}, "notes": ["The values leave out spin–orbit coupling.", "The remaining notes are on the crystal's structure and ground state.", "The magnetic orders were compared without spin–orbit coupling, which is strong on Pt, and can change which is lowest.", "r²SCAN+U can choose the wrong magnetic order, or give one to a crystal that really has none."], "caution": "Some of these results are doubtful; see the notes after them.", "structure": {"cell": {"a": 5.492, "b": 5.508, "c": 5.524, "alpha": 118.78, "beta": 91.59, "gamma": 118.53}, "sites": [["Sr", "2i", 0.2531, 0.505, 0.7538], ["Co", "1a", 0, 0, 0], ["Pt", "1f", 0.5, 0, 0.5], ["O", "2i", 0.1953, 0.9456, 0.6894], ["O", "2i", 0.2781, 0.0023, 0.2145], ["O", "2i", 0.2811, 0.5083, 0.2243]], "relaxed_in": "r²SCAN+U (U = 2.3 eV on Co)", "starting_structure": "a calculated one from the Alexandria database"}, "values": {"log_moment_slope_with_log_volume": 0.03, "hydrostatic_bulk_modulus_GPa": 160}, "ground_state": {"method": "r²SCAN+U", "program": "dft", "energy_above_hull_meV_per_atom": 28, "magnetic_order": "ferromagnetic", "kind_of_order_is_decided_in_this_method": false}, "notes_on_the_results": {"notes": ["With 2% less and more volume (steps of 0.02 in ln V), and the shape and atoms relaxed, in the same magnetic order, the pressure changes by +3.37 and −3.04 GPa, which is a bulk modulus of 160 GPa. Each 1% of volume changes a by 0.32%, b by 0.33% and c by 0.32%, and the angles too.", "The integral of the spin density's size, which is 0.51 μB per atom, changes by −0.06% when squeezed and by +0.06% when stretched, so d ln m/d ln V is 0.03. The net moment doesn't change.", "Its elastic constants didn't settle whether the structure is mechanically stable, and these results are for it with its symmetry kept.", "The remaining notes are on the crystal's structure and ground state.", "The magnetic order is undecided, since the lowest states are too close to rank with confidence.", "The crystal comes out as a metal with its U, which suits insulators: a U favours moments, and an order of charges or orbitals that would open a gap can be missed."]}, "run_times": {"this_property": ["r²SCAN+U relaxation in a fixed cell, 11 runs (10 atoms, 9×9×9 k-mesh, spin-polarised): from 79 s (4 steps) to 2.7 min (2 steps) on 16 vCPUs, summing to 19 min."]}}